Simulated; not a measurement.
{"formula": "Fe3Zn", "space_group": "Cmmm", "property": "relaxed structure and formation energy", "method": {"name": "r²SCAN", "program": "dft", "known_error": "On magnetic metals in our tests, it missed measured formation enthalpies by 0.08 eV per atom and volumes by 2% on average. Its competing phases and elements may have used any of our builds. Put on one zero, their energies agreed within 0.13 meV per atom in nine of ten, but about one magnetic run in fifty ended in another state."}, "notes": ["A learned potential took the relaxation's first steps, and DFT finished it. No distortion of lower symmetry was looked for, except any that an order of spins or orbitals brings, so the crystal may be unstable against one.", "The hull is built from a list of measured and predicted phases of these elements, in the same method. Most of those were relaxed by a learned potential and then loosely by DFT, which in a few left the potential's cell as it was.", "In our tests the cohesive energies of 22 transition metals missed by 0.4 eV per atom on average, and a compound carries its elements' errors in proportion.", "The states at the Fermi level are averaged over about 0.1 eV.", "A label such as Fe1 counts that element's sites, in the structure's order.", "The formation energy is relative to ferromagnetic bcc Fe and hcp Zn.", "The relaxed crystal is itself among the listed phases, one from the Materials Project.", "r²SCAN puts the magnetic metals Cr, Fe and Co too low in energy beside many of their compounds, so one that has been made can seem unstable, most of all where that element is among its competing phases. In our tests, the formation energies of CoSb, Co₂P, Zr₂Co, HfCo₂, FeGe, FeSi and Cr₃Si lay about 0.1 to 0.2 eV per atom above measured ones, but those of Pt's alloys with Cr or Fe (CrPt₃, FePt, FePt₃ and Fe₃Pt) lay about as far below.", "r²SCAN can give a metal moments that are too large, or that the real one lacks, and can choose the wrong order."], "caution": "Some of these results are doubtful; see the notes after them.", "values": {"formation_energy_eV_per_atom": -0.001, "energy_above_hull_meV_per_atom": 10, "cohesive_energy_eV_per_atom": 3.87, "band_gap_eV": 0.0, "states_at_fermi_level_per_eV_per_atom": 0.36, "unenhanced_sommerfeld_coefficient_mJ_per_K2_per_mol_of_atoms": 0.85, "density_g_per_cm3": 7.93, "volume_Å3_per_atom": 12.19, "magnetic_order": "antiferromagnetic", "kind_of_order_is_decided_in_this_method": false, "net_moment_μB_per_formula_unit": 0.0, "dimensions_of_bonding": 3, "is_polar": false, "nearest_neighbours_Å": {"Fe–Fe": 2.48, "Zn–Zn": 2.5}, "neighbours": {"Fe1": "12 Fe (4 at 2.48, 4 at 2.50 and 4 at 2.84 Å)", "Fe2": "10 Fe (6 at 2.48 to 2.50 and 4 at 2.84 to 2.94 Å) and 4 Zn (2 at 2.57 and 2 at 2.92 Å)", "Zn": "6 Zn (4 at 2.50 and 2 at 2.94 Å) and 8 Fe (4 at 2.57 and 4 at 2.92 Å)"}, "lowest_mixture_of_other_formulas": [{"formula": "Fe", "share_of_atoms": 0.639}, {"formula": "Fe4Zn9", "space_group": "I-43m", "share_of_atoms": 0.361, "formation_energy_eV_per_atom": -0.031, "structure_is_from": "the Materials Project"}], "energy_above_that_mixture_meV_per_atom": 10}, "structure": {"cell": {"a": 2.942, "b": 4.034, "c": 8.215}, "sites": [["Fe", "2a", 0, 0, 0], ["Fe", "4l", 0, 0.5, 0.2437], ["Zn", "2d", 0, 0, 0.5]], "relaxed_in": "r²SCAN", "before_relaxation": {"source": "a calculated one from the Materials Project", "space_group": "Cmmm", "cell": {"a": 2.949, "b": 4.03, "c": 8.165}, "sites": [["Fe", "2a", 0, 0, 0], ["Fe", "4l", 0, 0.5, 0.2427], ["Zn", "2d", 0, 0, 0.5]]}}, "notes_on_the_results": {"notes": ["Another structure of this formula, one built by analogy in space group Pm-3m, lies 15 meV per atom above the crystal.", "The magnetic order is undecided, since the lowest states are too close to rank with confidence."]}, "run_times": {"relaxation_and_ground_state": ["r²SCAN single point, 15 runs: from 6 s (4 atoms, 243 k-points, spin-polarised) to 49 s (8 atoms, 512 k-points, spin-polarised, light settings) on 4 vCPUs, summing to 4.0 min.", "r²SCAN single point, 3 runs (spin-polarised, light settings): from 8 s (8 atoms, 512 k-points) to 15 s (16 atoms, 240 k-points) on 16 vCPUs, summing to 36 s.", "r²SCAN relaxation, 2 runs (spin-polarised): 24 s (4 atoms, 810 k-points, 7 steps) and 29 s (8 atoms, 392 k-points, 4 steps) on 4 vCPUs (Intel Xeon).", "r²SCAN relaxation, 4 runs (spin-polarised): from 10 s (8 atoms, 400 k-points, 13 steps) to 63 s (8 atoms, 2,116 k-points, 7 steps) on 16 vCPUs, summing to 1.7 min.", "r²SCAN single point with band energies (8 atoms, 2,116 k-points, bands at 438 k-points, spin-polarised): 4 s on one H100 GPU.", "Together these used 57 vCPU-minutes and 4 s of an H100."]}}